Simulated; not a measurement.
{"formula": "Cs2SiIBr5", "space_group": "I4mm", "property": "relaxed structure and formation energy", "method": {"name": "r²SCAN+rVV10", "program": "dft"}, "notes": ["A learned potential took the relaxation's first steps, and DFT finished it. No distortion of lower symmetry was looked for, except any that an order of spins or orbitals brings, so the crystal may be unstable against one.", "The values with spin–orbit coupling rest on a further run, with no atom moved. All the others leave it out.", "The hull is built from a list of measured and predicted phases of these elements, in the same method. Most of those were relaxed by a learned potential and then loosely by DFT, which in a few left the potential's cell as it was.", "A label such as Br1 counts that element's sites, in the structure's order.", "Our list of phases has no other structure of this formula, so none was compared.", "The gap of a halide in r²SCAN+rVV10 is typically 25 to 35% too narrow, by our tests.", "With spin–orbit coupling a gap in r²SCAN+rVV10 is usually too narrow, so it needn't be nearer the real one than the gap without."], "structure": {"cell": {"a": 7.667, "c": 10.516}, "sites": [["Cs", "4b", 0, 0.5, 0], ["Si", "2a", 0, 0, 0.2483], ["I", "2a", 0, 0, 0.5034], ["Br", "2a", 0, 0, 0.0188], ["Br", "8c", 0.2236, 0.2236, 0.2496]], "relaxed_in": "r²SCAN+rVV10", "before_relaxation": {"source": "a calculated one from the Alexandria database", "space_group": "I4mm", "cell": {"a": 7.959, "c": 10.981}, "sites": [["Cs", "4b", 0, 0.5, 0], ["Si", "2a", 0, 0, 0.2473], ["I", "2a", 0, 0, 0.4939], ["Br", "2a", 0, 0, 0.0264], ["Br", "8c", 0.2171, 0.2171, 0.2488]]}}, "values": {"formation_energy_eV_per_atom": -1.316, "energy_above_hull_meV_per_atom": 36, "cohesive_energy_eV_per_atom": 3.01, "band_gap_eV": 1.42, "gap_is_direct": true, "least_direct_gap_eV": 1.42, "density_g_per_cm3": 4.41, "volume_Å3_per_atom": 34.34, "magnetic_order": "none", "formation_energy_with_spin_orbit_eV_per_atom": -1.313, "band_gap_with_spin_orbit_eV": 1.22, "least_direct_gap_with_spin_orbit_eV": 1.22, "dimensions_of_bonding": 3, "is_polar": true, "nearest_neighbours_Å": {"Si–Br": 2.41, "Si–I": 2.68, "Cs–Br": 3.78}, "neighbours": {"Cs": "10 Br (4 at 3.78, 4 at 3.79 and 2 at 3.84 Å) and 2 I at 3.83 Å [CsBr₁₀I₂ cuboctahedron]", "Si": "5 Br (1 at 2.41 and 4 at 2.42 Å) and 1 I at 2.68 Å [SiBr₅I octahedron]", "I": "1 Si at 2.68 Å and 4 Cs at 3.83 Å", "Br1": "1 Si at 2.41 Å and 4 Cs at 3.84 Å", "Br2": "1 Si at 2.42 Å and 4 Cs (2 at 3.78 and 2 at 3.79 Å)"}, "lowest_mixture_of_other_formulas": [{"formula": "SiBr4", "space_group": "Pa-3", "share_of_atoms": 0.556, "formation_energy_eV_per_atom": -0.888, "structure_is_from": "the Materials Project"}, {"formula": "CsBr", "space_group": "Pm-3m", "share_of_atoms": 0.222, "formation_energy_eV_per_atom": -2.06, "structure_is_from": "the Materials Project"}, {"formula": "CsI", "space_group": "Pm-3m", "share_of_atoms": 0.222, "formation_energy_eV_per_atom": -1.802, "structure_is_from": "the Materials Project"}], "energy_above_that_mixture_meV_per_atom": 36}, "notes_on_the_results": {"notes": ["The formation energy is relative to bcc Cs, diamond Si, solid I₂ and solid Br₂.", "No moments survive from a start with parallel spins.", "The band gap is direct, at Γ."], "on_the_method": {"known_error": "On compounds with a large volume per atom in our tests, it missed measured formation enthalpies by 0.06 eV per atom and volumes by 1.7% on average. Its competing phases and elements may have used any of our builds. Put on one zero, their energies agreed within 0.13 meV per atom in nine of ten, but about one magnetic run in fifty ended in another state."}}, "run_times": {"relaxation_and_ground_state": ["r²SCAN+rVV10 single point, 3 runs (9 atoms): from 6 s (3×3×3 k-mesh) to 11 s (5×5×5 k-mesh) on 4 vCPUs (Intel Xeon), summing to 27 s.", "r²SCAN+rVV10 relaxation (9 atoms, 3×3×3 k-mesh, 7 steps): 16 s on 4 vCPUs (Intel Xeon).", "r²SCAN+rVV10 single point with band energies, 2 runs (9 atoms, 3×3×3 k-mesh): 8 s (bands at 10 k-points) and 14 s (bands at 37 k-points) on 4 vCPUs (Intel Xeon).", "r²SCAN+rVV10+SOC single point with band energies, 2 runs (9 atoms, 3×3×3 k-mesh): 6 s (with a search for the band edges over many further k-points) and 7 s (bands at 9 k-points) on 16 vCPUs.", "Together these used 7.8 vCPU-minutes."]}}